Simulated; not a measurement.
{"formula": "GaVO4", "space_group": "Cmcm", "property": "point defect", "of": {"defect": "Mo on V's site"}, "method": {"name": "DD-RSH-CAM supercell at one k-point, with the atoms held where r²SCAN left them after a search in PBEsol, and corrected for its size", "program": "VASP 6.6.1, with our DFT code for the band gap and the permittivities, and pydefect 0.10.1 for the correction", "known_error": "Seventeen donors' levels were 0.19 eV from measured ones on average, but the six deeper than 0.1 eV were 0.4 off and the worst 1.7."}, "notes": ["Charges from +1 to −1 were calculated, in a supercell of 96 atoms whose images lie 11.2 Å apart. There, at one mean-value k-point, away from Γ, VASP relaxed eight defect structures with PBEsol, and then, with r²SCAN, the best at each charge that the defect held. A relaxation stops, often at its first step in the second functional, once it is predicted to gain under 4 meV more in the first or 8 meV in the second, and that gain is counted. One that runs out of steps may have up to 50 meV left. The size correction (after Kumagai and Oba) uses a static permittivity of 8.9 to 12.8 by axis.", "VASP then ran DD-RSH-CAM on three of the defect's structures and on the perfect cell, with the atoms held. Those are the states that were stable in r²SCAN or might become so, and the hybrid hasn't tested any other charge. The valence-band top is the perfect cell's highest level, moved by r²SCAN's step from its k-point to the true top, and the gap of 6.3 eV is DD-RSH-CAM's by our DFT code. DD-RSH-CAM's share of exact exchange falls from 100% at short range to 24% at long range, which is the inverse of the crystal's electronic permittivity, and is half way between at 0.3 Å. Where a band edge is made of d levels whose shell isn't full, DD-RSH-CAM's gap can be far too wide: by 1 to 3 eV in the monoxides from MnO to NiO (Liu et al., 2020, J. Phys.: Condens. Matter 32, 015502). In our tests it is 0.7 eV too wide in TiO₂, whose shell is empty, and in LiCoO₂, whose cobalt has no moment, it is 6.5 eV where HSE06 gives 4.2.", "Only the nearest neighbours are listed, so longer bonds may be left out.", "The remaining notes are on the crystal's structure and ground state.", "In our tests on thirteen oxides of pentavalent V, the gap in r²SCAN was from 13% narrower than the measured one to 30% wider, and more often wider."], "caution": "Some of these results are doubtful; see the notes after them.", "structure": {"cell": {"a": 5.576, "b": 8.194, "c": 6.017}, "sites": [["Ga", "4a", 0, 0, 0], ["V", "4c", 0, 0.3579, 0.25], ["O", "8f", 0, 0.238, 0.0297], ["O", "8g", 0.2338, 0.9794, 0.25]], "relaxed_in": "r²SCAN", "starting_structure": "a calculated one from the Alexandria database"}, "values": {"host_band_gap_eV": 6.31, "stable_charges": [1, 0], "further_charges_may_be_stable": true, "transition_levels": [{"charges": "+1/0", "above_valence_band_eV": 4.55, "below_conduction_band_eV": 1.77}]}, "ground_state": {"method": "r²SCAN", "program": "our DFT code", "energy_above_hull_meV_per_atom": 0, "magnetic_order": "none"}, "notes_on_the_results": {"notes": ["As the Fermi level rises through the gap, the defect's charge goes from +1 to 0. (+1/0) lies 4.55 eV above the valence-band top and 1.77 eV below the conduction-band bottom. No negative state was found to be stable in the gap (but no starting structure put a second electron into the first one's distortion).", "Counting from the valence-band top, the study from r²SCAN's energies, in HSE06's gap of 4.8 eV, has (+1/0) at 3.56 eV. That puts (+1/0) 1.20 eV below HSE06's conduction-band bottom. That study's energy at a charge of 0 isn't plain r²SCAN's, whose self-interaction tends to spread a carrier. The trapped electron's energy is taken from its orbital, as calculated in the same structure without that carrier. Not all of that study's levels are settled.", "At a charge of +1, it has 4 O at 1.71 to 1.81 Å, where V had 4 O at 1.65 to 1.79 Å. At a charge of 0, with one unpaired electron and 85% of the atoms' spin on one Mo, it has 4 O at 1.75 to 1.89 Å, where V had 4 O at 1.65 to 1.79 Å.", "At a charge of 0, DD-RSH-CAM leaves a force of 0.7 eV/Å, net of any in the perfect cell, on an atom, so that state might gain up to some tenths of an eV by relaxing. With self-interaction taken out, the study in r²SCAN traps an electron 1.20 eV from the conduction-band bottom, at a charge of 0. Methods can differ by half an eV or more on such a carrier, even on one structure.", "Where Mo has a partly filled d or f shell, its levels are less sure, since its structures and spins are r²SCAN's, and a hybrid too can misplace such a shell. At a charge of −1 the extra electrons spread widely from each of the search's usual starting structures that settled in PBEsol, whose conduction band lies too low. So four distorted starting structures were relaxed again at a k-point where that band lies 0.11 eV higher. None gave a settled structure with those electrons localised in the gap. A DX centre isn't ruled out."]}, "run_times": {"this_property": ["Our DFT code, r²SCAN DFPT permittivity and Born charges with their ground state (12 atoms, 60 k-points, further k-points of its own for the field's response): 5 s on 16 vCPUs (AMD EPYC).", "Our DFT code, RPA@r²SCAN dielectric matrix at one q-point with its ground state (12 atoms, 4 k-points, 1,234 empty bands, 150 eV screening cutoff): 16 s on 16 vCPUs (AMD EPYC).", "Our DFT code, DD-RSH-CAM single point (12 atoms, 45 k-points): 28 s on 16 vCPUs (AMD EPYC).", "Our DFT code, DD-RSH-CAM's screened stand-in single point with band energies (12 atoms, 45 k-points, bands at 3 k-points): 46 s on 16 vCPUs (AMD EPYC).", "Our DFT code, r²SCAN single point (12 atoms, 60 k-points): 12 s on 4 vCPUs (Intel Xeon).", "Our DFT code, HSE06 single point with band energies (12 atoms, 45 k-points, bands at 3 k-points): 28 s on 16 vCPUs (AMD EPYC).", "Our DFT code, r²SCAN single point with band energies (12 atoms, 180 k-points, bands at 4 k-points): 15 s on 4 vCPUs (Intel Xeon).", "Our DFT code, r²SCAN DFPT Γ-point phonons, permittivity and Born charges with their ground state (12 atoms, 60 k-points, further k-points of its own for the field's response): 12 s on 16 vCPUs (AMD EPYC).", "pydefect, finite-size charge corrections, 13 runs: 2 to 5 s each on 4 vCPUs, summing to 34 s.", "Its runs, timed or not, include those on the perfect crystal, and the semilocal search for the defect's structures."]}}